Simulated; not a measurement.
{"material": "amorphous La₁O₁.₀₉N₀.₂₇ on monolayer MoTe₂", "family": "amorphous insulators on monolayer channels", "design": {"channel": "MoTe2", "host": "La", "guest": "La", "share": 0.5, "nitrogen": 0.2}, "what": "one periodic stack of partly crystallised La₁O₁.₀₉N₀.₂₇ and monolayer MoTe₂, with two interfaces", "formula": "La53Mo12H8N15O61Te24", "method": "A stack is periodic, with one perfect trigonal prismatic sheet of 12 formula units between the two faces of a film of the insulator. The film was melted and quenched alone by the learned potential PET-MAD, with every mass set to 25 u, and four hydrogens on each face, which extra anions balance (two H₂O in an oxide). Restraints kept it within 21 Å, the anions apart, and each hydrogen on an anion near its face. That potential, with D3's dispersion, laid the sheet on the film and set the stack's height. Then r²SCAN+rVV10 relaxed its atoms for up to about eight steps at Γ, and r²SCAN at one other k-point lined up the sheet and the film's middle by the potentials at their atoms. The insulator's edges are medians over 6 cells of the glass alone, which PET-MAD quenched and r²SCAN relaxed. They are from PBE0 with 1/ε∞ of exact exchange, in one snapshot of PET-MAD's zero-point and 300 K vibrations. The sheet is cut from the 2H crystal, as r²SCAN+rVV10 relaxes that. Its edges are the free sheet's in HSE06, each moved as spin–orbit coupling moves r²SCAN's. The code is our DFT code, but for the crystal, the spin–orbit shifts and the glass's ε∞, which are VASP's.", "check_against_measurements": {"summary": "This method failed its check, against 20 barriers for holes by photoemission on MoS₂ and WS₂ of one or more layers. A change of insulator was 1.31 eV off (root mean square), where 0.5 was allowed and predicting no change gives 1.28. The values were 1.0 eV off, and the worst, one each of TiO₂ and ZnO, 2.5 eV. Three changes of channel on silica were 0.95 eV off, against 0.57. Six conduction edges by internal photoemission were from 0.4 eV too low to 1.4 eV too high. These figures are from before hydrogen was tethered to the anions in the melt. The channel's gap, which the barrier for electrons subtracts, is unchecked, as are the density, the permittivity and the bonds.", "properties": {}}, "caveats": ["The barriers rest on the dipoles of the film's faces, which the potential and the assumed amount of hydrogen set, and the standard errors leave that out. The potential feels no long-range field, and nothing keeps a film unpolarised. So a stack's barriers are for the film's middle, between faces whose own can differ by 2 eV. An insulator that is grown on a sheet may meet it quite differently, and its screening of the sheet's gap isn't included.", "A stack has a gap if r²SCAN gives it over 0.3 eV at its one k-point. The others are averaged in, and the mean is unsound if they are the majority.", "By our own rule, a cell is partly crystallised if its cations' strongest Bragg peak is over half a perfect crystal's. Glassy ones have 0.15 to 0.4 of it, and some lie between.", "The hybrid's gaps of these glasses can miss those of real films by about 2 eV either way. Silica's is 9.9 eV against a measured 8.9 (Afanas'ev and Stesmans, 2000).", "The quick quench leaves defects in some films, such as molecules of water, or silicon with under four anions."], "this_stack": {"electron_barrier_ev": null, "hole_barrier_ev": null, "r2scan_gap_at_one_k_point_ev": 0.23}, "mean_of_all_stacks": {"electron_barrier_ev": null, "hole_barrier_ev": null, "percent_with_a_gap": 0.0}, "partly_crystallised": true, "strongest_bragg_peak_of_the_cations": 0.521, "closest_pair_across_without_hydrogen": {"atoms": "Te–O", "angstrom": 3.2}, "hydrogens_on_no_anion": 0, "oxygens_with_two_or_more_hydrogens": 0, "quench_ps": 15.6, "structure_from_learned_potential": {"lattice_angstrom": [[12.271, 0.0, 0.0], [-6.135, 10.627, 0.0], [0.0, 0.0, 27.558]], "sites_fractional": [["Mo", 0.1736, 0.6854, 0.0685], ["Te", 0.8367, 0.3494, 0.0024], ["Te", 0.8368, 0.353, 0.134], ["Mo", 0.3378, 0.0179, 0.0697], ["Te", 0.0016, 0.6854, 0.0054], ["Te", 0.999, 0.6844, 0.129], ["Mo", 0.1659, 0.1872, 0.0702], ["Te", 0.8352, 0.8523, 0.0027], ["Te", 0.836, 0.8535, 0.1332], ["Mo", 0.3377, 0.5218, 0.0688], ["Te", 0.003, 0.1855, 0.003], ["Te", 0.0013, 0.1855, 0.1359], ["Mo", 0.5018, 0.8526, 0.0692], ["Te", 0.1702, 0.5173, 0.0034], ["Te", 0.1699, 0.5172, 0.134], ["Mo", 0.5053, 0.3508, 0.068], ["Te", 0.1728, 0.0266, 0.007], ["Te", 0.1696, 0.0195, 0.135], ["Mo", 0.6706, 0.6842, 0.0682], ["Te", 0.336, 0.3529, 0.0045], ["Te", 0.3394, 0.3534, 0.1321], ["Mo", 0.8388, 0.0202, 0.0684], ["Te", 0.5041, 0.6866, 0.004], ["Te", 0.5048, 0.687, 0.1343], ["Mo", 0.6709, 0.187, 0.0686], ["Te", 0.3374, 0.8518, 0.0031], ["Te", 0.3345, 0.851, 0.1347], ["Mo", 0.8297, 0.5125, 0.0669], ["Te", 0.5033, 0.1836, 0.0033], ["Te", 0.5044, 0.1847, 0.1343], ["Mo", 0.0018, 0.8577, 0.0683], ["Te", 0.6668, 0.5171, 0.0011], ["Te", 0.6692, 0.5149, 0.1327], ["Mo", 0.0027, 0.3506, 0.0689], ["Te", 0.6701, 0.0182, 0.0041], ["Te", 0.6718, 0.0208, 0.133], ["O", 0.8276, 0.7365, 0.6571], ["La", 0.4857, 0.5818, 0.7062], ["La", 0.6316, 0.4983, 0.2869], ["La", 0.9216, 0.8016, 0.824], ["O", 0.918, 0.1474, 0.4406], ["O", 0.629, 0.0158, 0.4588], ["O", 0.1646, 0.6387, 0.6225], ["La", 0.6277, 0.8101, 0.8163], ["N", 0.515, 0.9009, 0.2457], ["O", 0.3752, 0.0221, 0.883], ["O", 0.5803, 0.8153, 0.5529], ["La", 0.3728, 0.0414, 0.6022], ["La", 0.7464, 0.3946, 0.3753], ["N", 0.3588, 0.1473, 0.4141], ["La", 0.1557, 0.8792, 0.9085], ["O", 0.0973, 0.6573, 0.2371], ["O", 0.1512, 0.58, 0.798], ["La", 0.3846, 0.3653, 0.597], ["O", 0.4146, 0.0537, 0.6863], ["O", 0.7706, 0.0506, 0.3059], ["O", 0.1883, 0.3625, 0.552], ["La", 0.8275, 0.2586, 0.4711], ["O", 0.8592, 0.5788, 0.8027], ["La", 0.04, 0.1754, 0.5867], ["La", 0.1913, 0.6154, 0.7105], ["N", 0.4202, 0.0221, 0.3164], ["O", 0.9981, 0.3101, 0.6324], ["La", 0.0222, 0.4814, 0.2938], ["O", 0.4157, 0.3668, 0.6797], ["O", 0.1054, 0.0658, 0.4919], ["O", 0.2568, 0.4184, 0.3997], ["O", 0.8791, 0.8864, 0.2881], ["La", 0.8227, 0.5794, 0.7133], ["La", 0.3235, 0.8015, 0.8272], ["La", 0.2625, 0.0894, 0.3143], ["O", 0.0972, 0.3501, 0.2802], ["O", 0.4074, 0.3233, 0.3003], ["O", 0.972, 0.1504, 0.7308], ["O", 0.0546, 0.3562, 0.8721], ["O", 0.1963, 0.196, 0.629], ["La", 0.3008, 0.1423, 0.8243], ["La", 0.6927, 0.7192, 0.5896], ["La", 0.3889, 0.6316, 0.3586], ["O", 0.0447, 0.7038, 0.7051], ["O", 0.0203, 0.7289, 0.4251], ["O", 0.714, 0.6886, 0.8461], ["La", 0.9557, 0.7696, 0.2456], ["La", 0.4646, 0.035, 0.3988], ["O", 0.4895, 0.9365, 0.615], ["La", 0.8275, 0.9259, 0.7036], ["O", 0.3039, 0.824, 0.4304], ["La", 0.4524, 0.8324, 0.4872], ["O", 0.1724, 0.9011, 0.8215], ["O", 0.2112, 0.6411, 0.3325], ["La", 0.8446, 0.2474, 0.704], ["O", 0.8711, 0.281, 0.7956], ["La", 0.1219, 0.6197, 0.4168], ["O", 0.2784, 0.1344, 0.7446], ["La", 0.2592, 0.4742, 0.8186], ["O", 0.8031, 0.2302, 0.5531], ["La", 0.6532, 0.8312, 0.2762], ["La", 0.5233, 0.936, 0.7078], ["N", 0.46, 0.5849, 0.283], ["La", 0.0676, 0.4732, 0.5698], ["O", 0.6729, 0.1757, 0.3733], ["N", 0.0328, 0.8034, 0.5298], ["La", 0.9844, 0.1096, 0.2908], ["O", 0.7458, 0.3683, 0.8751], ["O", 0.0087, 0.4701, 0.4827], ["La", 0.5203, 0.265, 0.7172], ["O", 0.9593, 0.4614, 0.3705], ["O", 0.7172, 0.6838, 0.2319], ["La", 0.4114, 0.351, 0.3874], ["O", 0.864, 0.9407, 0.7941], ["La", 0.3868, 0.7143, 0.6013], ["N", 0.0725, 0.0593, 0.3592], ["La", 0.6466, 0.4807, 0.8291], ["N", 0.5047, 0.2652, 0.5802], ["La", 0.7251, 0.3516, 0.5972], ["O", 0.7396, 0.0412, 0.667], ["La", 0.1935, 0.9283, 0.475], ["O", 0.4571, 0.6694, 0.4426], ["O", 0.2834, 0.6426, 0.5251], ["O", 0.1716, 0.1594, 0.2539], ["O", 0.1795, 0.9272, 0.6376], ["O", 0.3947, 0.7101, 0.6825], ["N", 0.7531, 0.3816, 0.6788], ["O", 0.1825, 0.2463, 0.8113], ["O", 0.9057, 0.5324, 0.5747], ["O", 0.6417, 0.15, 0.74], ["O", 0.1274, 0.6738, 0.8901], ["N", 0.7473, 0.6704, 0.5175], ["O", 0.3141, 0.8234, 0.7469], ["O", 0.4867, 0.5846, 0.6164], ["La", 0.7401, 0.9864, 0.3947], ["La", 0.6932, 0.0204, 0.5835], ["La", 0.0248, 0.7406, 0.614], ["O", 0.561, 0.8269, 0.351], ["La", 0.1143, 0.182, 0.4257], ["La", 0.8911, 0.6018, 0.4971], ["La", 0.9011, 0.899, 0.5026], ["N", 0.2739, 0.4702, 0.7364], ["O", 0.4148, 0.674, 0.8355], ["N", 0.444, 0.4126, 0.4783], ["La", 0.21, 0.9259, 0.7195], ["N", 0.8048, 0.8386, 0.4217], ["La", 0.3022, 0.8274, 0.2789], ["N", 0.6227, 0.502, 0.373], ["La", 0.9615, 0.4793, 0.8369], ["La", 0.4956, 0.2546, 0.4924], ["N", 0.5109, 0.2573, 0.8057], ["La", 0.6281, 0.1254, 0.2865], ["La", 0.6344, 0.1642, 0.8208], ["O", 0.7123, 0.3656, 0.4667], ["O", 0.8496, 0.9604, 0.5796], ["O", 0.7065, 0.3492, 0.2922], ["La", 0.9691, 0.1579, 0.8133], ["La", 0.6288, 0.6284, 0.4454], ["N", 0.6338, 0.8101, 0.7329], ["La", 0.94, 0.8243, 0.3642], ["O", 0.8653, 0.6352, 0.3047], ["O", 0.6216, 0.5059, 0.7488], ["O", 0.5407, 0.9468, 0.8141], ["La", 0.2979, 0.4799, 0.4831], ["La", 0.2841, 0.3707, 0.2518], ["O", 0.3837, 0.012, 0.515], ["O", 0.1376, 0.8781, 0.291], ["O", 0.0005, 0.9029, 0.8931], ["La", 0.2018, 0.2606, 0.7119], ["H", 0.1082, 0.6341, 0.2048], ["H", 0.5145, 0.8947, 0.2087], ["H", 0.669, 0.6562, 0.2024], ["H", 0.44, 0.6263, 0.2542], ["H", 0.4306, 0.0584, 0.9106], ["H", 0.071, 0.3512, 0.906], ["H", 0.7372, 0.3589, 0.9099], ["H", 0.1414, 0.6367, 0.9188]]}, "structure_after_r2scan": {"lattice_angstrom": [[12.271, 0.0, 0.0], [-6.135, 10.627, 0.0], [0.0, 0.0, 27.558]], "sites_fractional": [["Mo", 0.1882, 0.689, 0.0663], ["Te", 0.8467, 0.3472, 1.0], ["Te", 0.8456, 0.3486, 0.1322], ["Mo", 0.356, 0.0132, 0.0662], ["Te", 0.01, 0.6766, 0.0035], ["Te", 0.0083, 0.6782, 0.1272], ["Mo", 0.164, 0.1918, 0.0671], ["Te", 0.8475, 0.8496, 0.0001], ["Te", 0.8494, 0.8515, 0.1298], ["Mo", 0.3535, 0.5187, 0.0663], ["Te", 0.0086, 0.1831, 0.9971], ["Te", 0.0062, 0.1823, 0.1358], ["Mo", 0.5108, 0.8499, 0.0667], ["Te", 0.1801, 0.5134, 0.0035], ["Te", 0.1799, 0.513, 0.1298], ["Mo", 0.5297, 0.3548, 0.0648], ["Te", 0.1872, 0.0316, 0.0068], ["Te", 0.1827, 0.0221, 0.1289], ["Mo", 0.6831, 0.6772, 0.0658], ["Te", 0.35, 0.3489, 0.0026], ["Te", 0.3528, 0.347, 0.1278], ["Mo", 0.8529, 0.0219, 0.0654], ["Te", 0.5178, 0.6847, 0.0014], ["Te", 0.5181, 0.6849, 0.131], ["Mo", 0.6815, 0.1859, 0.0659], ["Te", 0.3502, 0.8477, 0.9994], ["Te", 0.3466, 0.8491, 0.1337], ["Mo", 0.8327, 0.5065, 0.065], ["Te", 0.5167, 0.1828, 0.9999], ["Te", 0.5159, 0.1829, 0.1317], ["Mo", 0.0122, 0.85, 0.065], ["Te", 0.6806, 0.5174, 0.9958], ["Te", 0.6802, 0.5125, 0.1334], ["Mo", 0.0055, 0.3385, 0.0664], ["Te", 0.6809, 0.0166, 0.0015], ["Te", 0.6831, 0.0184, 0.1299], ["O", 0.8263, 0.7425, 0.6601], ["La", 0.4818, 0.5849, 0.7081], ["La", 0.6185, 0.5028, 0.2875], ["La", 0.9224, 0.8047, 0.8278], ["O", 0.9033, 0.13, 0.4459], ["O", 0.6211, 0.0117, 0.4554], ["O", 0.1631, 0.6468, 0.6206], ["La", 0.6308, 0.8133, 0.8154], ["N", 0.5158, 0.9122, 0.2429], ["O", 0.3817, 0.0166, 0.883], ["O", 0.5801, 0.8148, 0.5507], ["La", 0.3688, 0.0398, 0.6034], ["La", 0.7628, 0.4234, 0.3697], ["N", 0.337, 0.1309, 0.4168], ["La", 0.161, 0.8721, 0.9099], ["O", 0.11, 0.6606, 0.2383], ["O", 0.1469, 0.5804, 0.7979], ["La", 0.3788, 0.3634, 0.6011], ["O", 0.4095, 0.0541, 0.6867], ["O", 0.7675, 0.0477, 0.3051], ["O", 0.1806, 0.3649, 0.5565], ["La", 0.8084, 0.2493, 0.4629], ["O", 0.8562, 0.5831, 0.8071], ["La", 0.0226, 0.1886, 0.5972], ["La", 0.1849, 0.6146, 0.7105], ["N", 0.4221, 0.0269, 0.32], ["O", 0.964, 0.3234, 0.629], ["La", 0.0441, 0.4824, 0.2941], ["O", 0.4137, 0.3679, 0.6826], ["O", 0.0964, 0.0612, 0.4852], ["O", 0.2609, 0.4119, 0.4042], ["O", 0.872, 0.8742, 0.2869], ["La", 0.8141, 0.5862, 0.719], ["La", 0.3243, 0.8011, 0.826], ["La", 0.2539, 0.0818, 0.3166], ["O", 0.0968, 0.3365, 0.2769], ["O", 0.3978, 0.3242, 0.3049], ["O", 0.9717, 0.1619, 0.7311], ["O", 0.0526, 0.3579, 0.874], ["O", 0.1836, 0.2035, 0.6346], ["La", 0.2986, 0.1406, 0.8291], ["La", 0.6998, 0.734, 0.5943], ["La", 0.4034, 0.6173, 0.3573], ["O", 0.0368, 0.7062, 0.7041], ["O", 0.0139, 0.7139, 0.4238], ["O", 0.7153, 0.6955, 0.8498], ["La", 0.9567, 0.7575, 0.2483], ["La", 0.4651, 0.0423, 0.4018], ["O", 0.4817, 0.931, 0.6147], ["La", 0.8292, 0.9388, 0.7035], ["O", 0.3012, 0.8296, 0.4297], ["La", 0.4472, 0.829, 0.4863], ["O", 0.1675, 0.8994, 0.8255], ["O", 0.2254, 0.6336, 0.3344], ["La", 0.8363, 0.2553, 0.708], ["O", 0.8664, 0.2847, 0.7986], ["La", 0.1304, 0.6183, 0.4167], ["O", 0.2763, 0.1295, 0.7495], ["La", 0.2555, 0.4755, 0.8199], ["O", 0.7658, 0.2198, 0.5447], ["La", 0.6488, 0.8316, 0.27], ["La", 0.5201, 0.9374, 0.709], ["N", 0.4584, 0.5816, 0.2745], ["La", 0.0682, 0.4853, 0.5654], ["O", 0.6823, 0.1966, 0.3776], ["N", 0.9664, 0.7943, 0.5279], ["La", 0.9778, 0.0974, 0.2853], ["O", 0.7451, 0.3711, 0.878], ["O", 0.9973, 0.4698, 0.4802], ["La", 0.5171, 0.2654, 0.7207], ["O", 0.9663, 0.4571, 0.3685], ["O", 0.7221, 0.6822, 0.2295], ["La", 0.4134, 0.3445, 0.392], ["O", 0.8672, 0.9464, 0.7952], ["La", 0.3835, 0.7114, 0.6017], ["N", 0.0556, 0.0559, 0.3561], ["La", 0.6433, 0.4848, 0.8346], ["N", 0.505, 0.2663, 0.5822], ["La", 0.73, 0.3534, 0.6008], ["O", 0.7369, 0.0546, 0.667], ["La", 0.185, 0.9342, 0.4716], ["O", 0.4613, 0.6672, 0.4431], ["O", 0.2753, 0.6409, 0.5221], ["O", 0.1727, 0.1475, 0.2516], ["O", 0.1703, 0.9247, 0.6352], ["O", 0.3888, 0.7095, 0.6826], ["N", 0.7469, 0.3915, 0.6834], ["O", 0.1796, 0.2454, 0.8142], ["O", 0.9027, 0.5348, 0.572], ["O", 0.6346, 0.152, 0.7432], ["O", 0.1385, 0.669, 0.8926], ["N", 0.7988, 0.7082, 0.526], ["O", 0.3068, 0.8237, 0.7462], ["O", 0.4878, 0.5863, 0.617], ["La", 0.7316, 0.9761, 0.3909], ["La", 0.6834, 0.0231, 0.5832], ["La", 0.0088, 0.7362, 0.6164], ["O", 0.5506, 0.8203, 0.3432], ["La", 0.1042, 0.1824, 0.4216], ["La", 0.8825, 0.587, 0.4914], ["La", 0.8869, 0.9295, 0.4993], ["N", 0.2688, 0.4709, 0.738], ["O", 0.4185, 0.6744, 0.8317], ["N", 0.4534, 0.418, 0.4844], ["La", 0.2051, 0.9263, 0.7188], ["N", 0.7933, 0.8347, 0.4211], ["La", 0.3152, 0.8296, 0.2852], ["N", 0.6131, 0.5222, 0.3735], ["La", 0.9603, 0.4821, 0.8404], ["La", 0.4994, 0.2557, 0.4971], ["N", 0.5088, 0.2594, 0.8109], ["La", 0.6288, 0.1333, 0.2905], ["La", 0.63, 0.1638, 0.8245], ["O", 0.7093, 0.3849, 0.4606], ["O", 0.8418, 0.9681, 0.585], ["O", 0.6855, 0.3481, 0.2936], ["La", 0.9661, 0.1639, 0.8144], ["La", 0.634, 0.6305, 0.4503], ["N", 0.6376, 0.8159, 0.7307], ["La", 0.9299, 0.8191, 0.3649], ["O", 0.8619, 0.6235, 0.3078], ["O", 0.6141, 0.5139, 0.7555], ["O", 0.5402, 0.9454, 0.8131], ["La", 0.3014, 0.476, 0.4864], ["La", 0.2821, 0.3583, 0.2486], ["O", 0.3665, 0.0072, 0.5158], ["O", 0.134, 0.8692, 0.2955], ["O", 0.9959, 0.8812, 0.901], ["La", 0.2034, 0.2604, 0.718], ["H", 0.1254, 0.6414, 0.2058], ["H", 0.5225, 0.9296, 0.2064], ["H", 0.6676, 0.6485, 0.2016], ["H", 0.4294, 0.6218, 0.248], ["H", 0.4389, 0.0503, 0.9103], ["H", 0.0752, 0.3498, 0.9067], ["H", 0.7323, 0.3564, 0.9125], ["H", 0.1562, 0.6281, 0.919]]}, "definitions": "The barrier for holes is the channel's valence edge less the insulator's, and that for electrons is the insulator's conduction edge less the channel's. By our own rule, the glass's valence edge passes over one filled level for every 20 anions, which in oxides usually puts it 0.2 to 0.7 eV under the highest, and with nitrogen can put it further. Its conduction edge passes over up to as many empty levels that are spread over fewer than ten atoms.", "notes_on_the_results": {"why_null": "Most of this design's stacks have no gap, so charge can cross their interfaces and pin the line-up. The mean barriers are left null, as are those of each stack with no gap."}, "run_times": ["r²SCAN and HSE06 on the channel in our DFT code, 2 runs (3 to 12 atoms): 17 to 235 s each on 16 vCPUs (AMD EPYC, Intel Xeon).", "melt, quench and vibrations of the glass with PET-MAD, 6 runs (92 atoms): 1,346 to 2,414 s each on 4 vCPUs (AMD EPYC).", "r²SCAN relaxation of the glass in our DFT code, 6 runs (92 atoms): 142 to 926 s each on 16 vCPUs (AMD EPYC, Intel Xeon).", "levels of the glass in our DFT code, once with HSE06 and twice with dielectric-dependent PBE0, 6 runs (92 atoms): 283 to 610 s each on 16 vCPUs (AMD EPYC, Intel Xeon).", "melt and quench of the film with PET-MAD, 16 runs (137 atoms): 1,112 to 4,088 s each on 4 vCPUs (AMD EPYC, Intel Xeon).", "relaxation of the sheet on the film with PET-MAD and D3, 16 runs (173 atoms): 159 to 730 s each on 4 vCPUs (AMD EPYC).", "r²SCAN+rVV10 relaxation of the stack in our DFT code, 16 runs (173 atoms): 170 to 827 s each on 16 vCPUs (AMD EPYC, Intel Xeon)."]}